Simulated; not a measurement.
{"formula": "BaAuGe3", "space_group": "I4mm", "property": "electron–phonon coupling and superconductivity", "method": {"name": "Harmonic phonons and their coupling to the electrons by linear response in PBEsol, with spin–orbit coupling, and then the isotropic Eliashberg equations, with an assumed μ* of 0.13, the conventional value (arXiv:cond-mat/9604124), which we take at the phonons' root mean square energy", "program": "dft", "known_error": "In our tests on 11 heavy superconductors it gave 0.4 to 3.4 times the measured transition temperatures, and typically 0.8 times."}, "notes": ["The mesh of phonons stands for a supercell 13 Å wide. The electrons' smearing of 0.4 eV, with which the phonons were calculated, can hide a weak charge-density wave. For the sums over the Fermi surface, the phonons and their coupling were interpolated onto a much denser mesh.", "The anisotropic transition temperature is from equations that let the gap vary over the Fermi surface, and follow the density of states away from the Fermi level.", "A transition temperature of zero means that none was found down to 0.1 K.", "It's in PBEsol since we don't run r²SCAN's linear response with spin–orbit coupling."], "caution": "Some of these results are doubtful; see the notes after them.", "values": {"electron_phonon_coupling_lambda": 0.36, "lambda_by_the_element_that_moves": {"Ba": 0.06, "Au": 0.07, "Ge": 0.22}, "three_lowest_branches_share_of_lambda_percent": 23, "most_strongly_coupled_share_of_the_zone_that_gives_half_of_lambda_percent": 40, "superconducting_temperature_K": 0.0, "superconducting_temperature_at_other_mu_star_K": {"0.10": 0.28, "0.16": 0}, "superconducting_temperature_anisotropic_K": 0.1, "sommerfeld_coefficient_with_phonon_enhancement_mJ_per_K2_per_mol_of_formula_units": 4.0, "states_of_both_spins_at_fermi_level_per_eV_per_atom": 0.25, "plasma_energy_eV": 4.8, "root_mean_square_fermi_speed_1e6_m_per_s": 0.88, "coupling_weighted_logarithmic_mean_phonon_energy_meV": 13, "coupling_weighted_root_mean_square_phonon_energy_meV": 16, "lambda_times_mean_square_phonon_energy_meV2": 89, "phonon_energy_below_which_half_of_lambda_lies_meV": 13, "highest_phonon_energy_meV": 26}, "structure": {"cell": {"a": 4.694, "c": 10.323}, "sites": [["Ba", "2a", 0, 0, 0], ["Au", "2a", 0, 0, 0.3597], ["Ge", "2a", 0, 0, 0.6153], ["Ge", "4b", 0, 0.5, 0.2454]], "relaxed_in": "r²SCAN", "starting_structure": "a calculated one from the Open Quantum Materials Database"}, "ground_state": {"method": "r²SCAN", "program": "dft", "energy_above_hull_meV_per_atom": 11, "magnetic_order": "none"}, "notes_on_the_results": {"notes": ["The values aren't for the structure given, but for the one to which it relaxes again in PBEsol without spin–orbit coupling, where its volume is 3.0% smaller.", "With an eighth of the points on the mesh for the Fermi surface, λ comes out 2% lower. The full mesh's density of states is within 3% of the converged one. The phonons' own mesh wasn't refined. At q = (0.5, 0, 0.5) in the reciprocal axes of the cell that is given, where a distortion would double the primitive cell, the phonons are merely interpolated, so an instability there could be missed."]}, "run_times": {"this_property": ["PBEsol single point, 2 runs (5 atoms): 6 s (75 k-points) and 18 s (864 k-points) on 4 vCPUs (Intel Xeon).", "PBEsol relaxation (5 atoms, 400 k-points, 5 steps): 18 s on 4 vCPUs (Intel Xeon).", "PBEsol+SOC DFPT electron–phonon coupling with its ground state, Boltzmann resistivity and Eliashberg equations (5 atoms, 432 k-points, 16-point q-mesh, 8,192-point fine k- and q-mesh): 2.2 h on 60 vCPUs (Intel Xeon).", "Together these used 134 vCPU-hours."]}}